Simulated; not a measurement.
{"formula": "TaNb5Ru4", "space_group": "C2/m", "property": "optical response and colour of a metal", "method": {"name": "r²SCAN", "program": "dft", "known_error": "In our tests on 21 metals, its reflectance near 633 nm missed the measured one by 4 percentage points in the median, but by 19 to 28 in copper, TiN and AuAl₂, and in an earlier test by 38 in VN."}, "notes": ["The spectrum is that of independent particles, without local fields or spin–orbit coupling. The free electrons' damping isn't calculated, but taken as 0.1 eV. The transitions between bands are smeared by 0.1 eV, and their lifetimes, which would smooth peaks and dips, are left out.", "A reflectance is a flat surface's at normal incidence, and the colour is that of its mirror reflection in daylight. They and ε are means over polarisations. The film is free-standing and has that mean ε, and the sunlight is AM1.5G. The sphere is far smaller than the wavelength, and a value for a range is a mean over photon energy.", "The lowest plasmon is taken as the first energy at which ε₁ rises through zero with an ε₂ under 2, or under 5 if that zero is sharp. The strongest peak of energy loss can lie far higher. Over 8 eV ε₁ often grazes zero, so the plasmon can be many eV wide, and another zero could have counted. Its energy hasn't been tested against measurement."], "values": {"unscreened_plasma_energy_of_free_electrons_eV": 4.06, "least_unscreened_plasma_energy_over_polarisations_eV": 3.63, "polarisation_of_plasmon_and_onset": "in the direction in which the crystal conducts best", "lowest_plasmon_eV": 10.71, "interband_onset_eV": null, "reflectance_percent": {"450 nm": 61, "550 nm": 63, "633 nm": 62, "650 nm": 62}, "permittivity_at_633_nm": {"ε1": 5.6, "ε2": 40}, "interband_ε2": {"0.5 eV": 82, "0.75 eV": 50, "1 eV": 43, "1.25 eV": 43, "1.5 eV": 44, "2 eV": 40, "3 eV": 27, "5 eV": 17}, "colour_CIELAB": {"L*": 83, "a*": -1, "b*": 1, "C*": 1}, "sunlight_absorbed_by_an_opaque_piece_percent": 36, "daylight_through_a_10_nm_film_percent": 10, "width_of_hyperbolic_range_eV": 0.0, "absorption_of_a_small_sphere_in_water_um2_per_um3": {"400 to 700 nm": 8.0, "700 to 1350 nm": 3.0}, "mean_interband_ε2_from_800_to_2500_nm": 49}, "structure": {"cell": {"a": 13.473, "b": 4.481, "c": 5.536, "beta": 105.87}, "sites": [["Ta", "2a", 0, 0, 0], ["Nb", "2c", 0, 0, 0.5], ["Nb", "4i", 0.1985, 0, 0.798], ["Nb", "4i", 0.4007, 0, 0.5997], ["Ru", "4i", 0.202, 0, 0.2975], ["Ru", "4i", 0.3985, 0, 0.0903]], "relaxed_in": "r²SCAN", "starting_structure": "a calculated one from the Alexandria database"}, "ground_state": {"method": "r²SCAN", "program": "dft", "energy_above_hull_meV_per_atom": 24, "magnetic_order": "none"}, "notes_on_the_results": {"notes": ["The free electrons' plasma energy is 4.06 eV (4.5 along c, 3.9 along b and 3.6 perpendicular to the bc plane). The plasmon is given for light polarised in the direction in which the crystal conducts best. That polarisation's ε₁ first rises through zero at 0.85 eV, but with an ε₂ of 41 that is too damped to count as a plasmon. The lowest zero that is sharp, or has little loss, is the plasmon at 10.71 eV.", "For light polarised in the direction in which the crystal conducts best, the ε₂ of the transitions between bands is already over 1 at 0.3 eV, the lowest energy that is looked at, so no onset is given. A clear window, in which it stays under 1 just above the plasmon, is looked for only where the plasmon lies under 5 eV.", "The absorption of a small sphere of it in water has no strong, clear peak between 0.5 and 5 eV, but rises to 30 μm² per μm³ by 5 eV. The sphere's plasmon needs ε₁ near −3.5 and a small ε₂.", "From 2.16 eV to 2.80 eV, ε₁ is negative for one polarisation and positive for another, and that is the widest of several such stretches. But to count as hyperbolic it has to be larger in size than ε₂ in both, and no such range is 0.05 eV wide. Within that stretch it comes nearest at 2.35 eV, where ε is −3.1 + 38i along b and 2.9 + 34i nearly perpendicular to the ab plane."]}, "run_times": {"this_property": ["r²SCAN single point with independent-particle optics (10 atoms, 392 k-points, 196-point k-mesh for the optics, 172 bands, k·p interpolation between the k-points): 47 s on 16 vCPUs (AMD EPYC)."]}}